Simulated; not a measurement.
{"formula": "Li2W2O7", "space_group": "P-1", "property": "point defect", "of": {"defect": "Mg on Li's site", "site": ["Li", "2i", 0.1409, 0.5024, 0.7666]}, "method": {"name": "r²SCAN supercell at one k-point, searched from several starting structures in PBEsol, corrected for its size, and set against HSE06's band edges", "program": "VASP 6.6.1, with our DFT code for the band edges and the permittivity, and pydefect 0.10.1 for the correction"}, "notes": ["Charges from +1 to −1 were calculated, in a supercell of 88 atoms whose images lie 9.6 Å apart. There, at one mean-value k-point, away from Γ, VASP relaxed twelve defect structures with PBEsol, and then, with r²SCAN, the best at each charge that the defect held. A relaxation stops, often at its first step in the second functional, once it is predicted to gain under 4 meV more in the first or 8 meV in the second, and that gain is counted. One that runs out of steps may have up to 50 meV left. The size correction (after Kumagai and Oba) uses a static permittivity of 5.9 to 11.6 by axis. Of two sites it is on the one that is lowest at a charge of +1, by 0.14 eV in PBEsol. Its other charges were started only there, and on another site its levels may differ.", "Only the nearest neighbours are listed, so longer bonds may be left out. In such a compound of W, HSE06's gap may be too wide as well as too narrow, and the levels' depths err with it. The edges' error also passes into the formation energies of charged states, and of those with a shallow or localised carrier.", "The remaining notes are on the crystal's structure and ground state.", "In a wide-gap oxide of Ti, V, Nb, Ta, Mo or W, the gap in r²SCAN is typically 0 to 15% below the measured edge of absorption, by our tests."], "caution": "Some of these results are doubtful; see the notes after them.", "structure": {"cell": {"a": 5.06, "b": 7.049, "c": 8.33, "alpha": 69.66, "beta": 77.44, "gamma": 84.82}, "sites": [["Li", "2i", 0.3093, 0.2394, 0.4046], ["Li", "2i", 0.1409, 0.5024, 0.7666], ["W", "2i", 0.1873, 0.9507, 0.8354], ["W", "2i", 0.3017, 0.7466, 0.3221], ["O", "2i", 0.0497, 0.1063, 0.6323], ["O", "2i", 0.0799, 0.7118, 0.8679], ["O", "2i", 0.1801, 0.9144, 0.0749], ["O", "2i", 0.1789, 0.5217, 0.3201], ["O", "2i", 0.3553, 0.6868, 0.5362], ["O", "2i", 0.3529, 0.2522, 0.7999], ["O", "2i", 0.4607, 0.0623, 0.266]], "relaxed_in": "r²SCAN", "starting_structure": "a calculated one from the Materials Project"}, "values": {"host_band_gap_eV": 5.11, "stable_charges": [1, 0], "further_charges_may_be_stable": true, "transition_levels": [{"charges": "+1/0", "above_valence_band_eV": 3.71, "below_conduction_band_eV": 1.4, "kind": "electron localised at the defect"}], "formation_energy_with_fermi_level_at_valence_band_top_eV": {"+1": -2.85, "0": 0.85}, "formation_energy_with_fermi_level_in_mid_gap_eV": -0.3, "growth_for_these_energies": {"favours_the_defect": "most", "chemical_potentials_from_elements_at_0_K_eV": {"Mg": -4.14, "Li": -2.56}, "in_equilibrium_with": ["solid Li₂WO₄ from the Materials Project", "solid W₁₇O₄₇ from the Materials Project", "solid Li₂MgW₂O₈ from OQMD"]}, "unpaired_electrons": {"+1": 0, "0": 1}, "capture_of_a_carrier": {"charge_before": 0, "captures": "hole", "zero_phonon_line_eV": 3.71, "relaxation_energy_eV": 1.06, "mean_phonon_energy_meV": 77, "huang_rhys_factor": null, "classical_barrier_to_nonradiative_capture_eV": 1.66, "emission_peak_if_radiative_eV": 2.65, "emission_width_at_300_K_eV": 0.71}}, "ground_state": {"method": "r²SCAN", "program": "our DFT code", "energy_above_hull_meV_per_atom": 0, "magnetic_order": "none"}, "notes_on_the_results": {"notes": ["Aligned by the mean electrostatic potential, HSE06's valence-band top lies 0.71 eV below r²SCAN's, and its conduction-band bottom 0.43 eV above r²SCAN's, whose gap is 3.96 eV with the supercell's settings. These values leave out spin–orbit coupling, which narrows the ground state's gap by 0.03 eV. Unless it is said below, a deep level stays put while those edges move, so its depth changes by that edge's shift.", "At the level (+1/0) the electron is localised on a single W (one with 6 O neighbours). Its energy is taken from the orbital that it fills, in the distorted cell with that orbital empty, since r²SCAN would spread it out, and moves with the conduction-band bottom from r²SCAN to HSE06. It isn't known whether the defect can turn negative, since no starting structure put a second electron into the first one's distortion.", "At a charge of +1, it has 4 O at 1.92 to 2.06 Å, where Li had 4 O at 1.91 to 2.04 Å (of which 1 O is now 2.66 Å away), and lies 0.6 Å off the site. At a charge of 0 the defect has the localised electron. 69% of its orbital is on one W, with 9% on one O nearby. The W's 6 bonds to O, of 1.73 to 2.23 Å, change by between −0.05 and +0.12 Å. Farther out, one Mg at 6.00 Å moves most, by 0.50 Å.", "At a charge of 0 the defect can capture a hole from the valence-band top, which frees 3.71 eV. The atoms then move, by 3.8 amu^½ Å in mass-weighted distance, and give 1.06 eV to phonons, so the emission peaks at 2.65 eV. Of that relaxation, 0.35 eV is the correction for the cell's size, mostly for the ions' polarisation beyond it. The motion and its forces are only those within the cell. By the forces that set off that motion, the phonons' mean energy is 77 meV, and so the Huang–Rhys factor is 14. That makes the band 0.67 eV wide at half its height in the cold, and 0.71 eV at 300 K. The two states' parabolas cross 1.7 eV up, which is the classical barrier to capture without light. Any error in HSE06's gap passes into these energies. Stiff modes rule the phonons' mean energy, and far softer ones the atoms' motion, so that Huang–Rhys factor can't be trusted. The hole is taken from its band's edge, though by this method it first traps itself in this crystal, by 0.91 eV, which would lower the zero-phonon line by as much. In our tests in GaN, this method's emission peaks were 0.15 to 0.9 eV too low.", "At a charge of −1 the extra electrons spread widely from each of the search's usual starting structures that settled in PBEsol, whose conduction band lies too low. A DX centre isn't ruled out.", "These further numbers aren't settled. A state at a charge of 0 isn't counted, since some of the charge is in a band. If it is counted, then by r²SCAN's own states, at +1, 0 and −1, without the trapped one, (+1/0) lies 0.38 eV below the conduction-band bottom. A carrier in a wide orbital is counted from its band edge there, and moves with it from r²SCAN to HSE06. The energy of so spread an electron depends on the cell. At its one k-point, the perfect crystal's lowest empty level lies 0.03 eV above the conduction-band bottom.", "By this method an electron also traps itself in the perfect crystal, by 0.77 eV, so no more than the rest of its depth binds it to the defect.", "O₂ is taken as no richer than at 1000 K and 1 bar, and all else is at 0 K. With the Fermi level less than 2.85 eV above the valence-band top its energy is below zero, so it would form until it had pushed the Fermi level back.", "The remaining notes are on the crystal's structure and ground state.", "The crystal's relaxation moved far from the starting structure."], "on_the_method": {"known_error": "Twenty donors' levels were 0.15 eV from measured ones on average, but the seven deeper than 0.1 eV were 0.4 off and the worst 1.4; formation energies were 0.5 eV off for Schottky and Frenkel pairs, nearly all in halides, and a like calculation of neutral oxygen vacancies was 0.8 eV off."}}, "run_times": {"this_property": ["Our DFT code, r²SCAN single point (22 atoms, 45 k-points): 18 s on 4 vCPUs (AMD EPYC).", "Our DFT code, HSE06 single point with band energies (22 atoms, 24 k-points, bands at 4 k-points): 87 s on 16 vCPUs (AMD EPYC).", "Our DFT code, r²SCAN single point with band energies (22 atoms, 72 k-points, bands at 4 k-points): 10 s on 16 vCPUs (AMD EPYC).", "Our DFT code, r²SCAN DFPT Γ-point phonons, permittivity and Born charges with their ground state (22 atoms, 45 k-points, further k-points of its own for the field's response): 45 s on 16 vCPUs (AMD EPYC).", "pydefect, finite-size charge corrections, 23 runs: 2 to 4 s each on 4 vCPUs (AMD EPYC), summing to 67 s.", "Its runs, timed or not, include those on the perfect crystal, and any on an element, but not those behind its hull of competing phases."]}}